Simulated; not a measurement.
{"formula": "Ba2SrWO6", "space_group": "I4/m", "property": "electric field gradients and quadrupole couplings", "method": {"name": "r²SCAN", "program": "dft", "known_error": "In our tests on 74 crystals, 83 quadrupole couplings of various elements lay typically 10% from the measured ones, and within 25% four times in five, though small ones can be far off."}, "notes": ["The gradients are for atoms at rest. Vzz is the tensor's principal value of largest size. A coupling is the size of eQVzz/h, for the isotope's tabulated quadrupole moment Q (Stone, IAEA, INDC(NDS)-0833, 2021). A site's number counts its element's sites in the structure's order.", "Spin–orbit coupling is left out, which can move the gradients at and beside W. In our tests it moved some heavy elements' by next to nothing, and Bi's in Bi₂Se₃ by over half.", "We haven't compared a gradient at W with measurement, so the known error doesn't cover it.", "The remaining notes are on the crystal's structure and ground state.", "In a wide-gap oxide of Ti, V, Nb, Ta, Mo or W, the gap in r²SCAN is typically 0 to 15% below the measured edge of absorption, by our tests."], "structure": {"cell": {"a": 6.028, "c": 8.701}, "sites": [["Ba", "4d", 0, 0.5, 0.25], ["Sr", "2a", 0, 0, 0], ["W", "2b", 0, 0, 0.5], ["O", "4e", 0, 0, 0.2779], ["O", "8h", 0.227, 0.3337, 0]], "relaxed_in": "r²SCAN", "starting_structure": "a calculated one from the Open Quantum Materials Database"}, "values": {"sites": {"Ba": {"Vzz_1e21_V_per_m2": -11.1, "asymmetry": 0.0, "isotope": "137Ba", "quadrupole_coupling_size_MHz": 63.5, "highest_NQR_line_MHz": 31.7}, "Sr": {"Vzz_1e21_V_per_m2": -0.41, "asymmetry": 0.0, "isotope": "87Sr", "quadrupole_coupling_size_MHz": 3.01, "highest_NQR_line_MHz": 0.502}, "W": {"Vzz_1e21_V_per_m2": 1.7, "asymmetry": 0.0}, "O1": {"Vzz_1e21_V_per_m2": -0.63, "asymmetry": 0.0, "Vzz_axis": "along c (towards a neighbouring W)", "isotope": "17O", "quadrupole_coupling_size_MHz": 0.393, "highest_NQR_line_MHz": 0.118}, "O2": {"Vzz_1e21_V_per_m2": -0.71, "asymmetry": 0.5, "Vzz_axis": "at right angles to c", "isotope": "17O", "quadrupole_coupling_size_MHz": 0.441, "highest_NQR_line_MHz": 0.127}}}, "ground_state": {"method": "r²SCAN", "program": "dft", "energy_above_hull_meV_per_atom": 0, "magnetic_order": "none"}, "notes_on_the_results": {"notes": ["By Löwdin's projections, O1's p orbital along the axis of Vzz holds 1.65 electrons, and the two across it 1.65 each on average; O2's p orbital along the axis of Vzz holds 1.66 electrons, and the two across it 1.64 each on average. These counts move charge from anions to cations, so they compare only between sites with like neighbours, and to about 0.03 electron. In our tests an imbalance of under 0.2 electron followed the gradient poorly."]}, "run_times": {"this_property": ["r²SCAN single point with electric field gradients (10 atoms, 6×6×6 k-mesh): 7 s on 4 vCPUs (AMD EPYC).", "r²SCAN single point (10 atoms, 6×6×6 k-mesh): 11 s on 4 vCPUs (AMD EPYC).", "Together these used 72 vCPU-seconds."]}}